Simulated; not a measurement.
{"formula": "BiSbO4", "space_group": "C2/c", "property": "point defect", "of": {"defect": "O vacancy", "site": ["O", "8f", 0.0963, 0.0921, 0.9614]}, "method": {"name": "r²SCAN supercell at one k-point, searched from several starting structures in PBEsol, corrected for its size, and set against HSE06's band edges", "program": "VASP 6.6.1, with our DFT code for the band edges and the permittivity, and pydefect 0.10.1 for the correction", "known_error": "Seven anion vacancies' levels were 0.6 eV from measured ones on average; formation energies were 0.5 eV off for Schottky and Frenkel pairs, nearly all in halides, and a like calculation of neutral oxygen vacancies was 0.8 eV off."}, "notes": ["The remaining notes are on the crystal's structure and ground state.", "With spin–orbit coupling a gap in r²SCAN is usually too narrow, so it needn't be nearer the real one than the gap without."], "caution": "Some of these results are doubtful; see the notes after them.", "structure": {"cell": {"a": 12.056, "b": 4.917, "c": 5.507, "beta": 104.96}, "sites": [["Bi", "4e", 0, 0.2379, 0.25], ["Sb", "4c", 0.25, 0.25, 0], ["O", "8f", 0.0963, 0.0921, 0.9614], ["O", "8f", 0.1879, 0.4599, 0.6828]], "relaxed_in": "r²SCAN", "starting_structure": "a measured one from the Crystallography Open Database"}, "values": {"host_band_gap_eV": 4.29, "stable_charges": [2, 0, -1, -2], "further_charges_may_be_stable": true, "transition_levels": [{"charges": "+2/0", "above_valence_band_eV": 2.43, "below_conduction_band_eV": 1.86}, {"charges": "0/-1", "above_valence_band_eV": 3.79, "below_conduction_band_eV": 0.51}, {"charges": "-1/-2", "above_valence_band_eV": 3.81, "below_conduction_band_eV": 0.48}], "formation_energy_with_fermi_level_at_valence_band_top_eV": {"+2": -3.54, "+1": -1.05, "0": 1.32, "-1": 5.11, "-2": 8.93}, "formation_energy_with_fermi_level_in_mid_gap_eV": 0.75, "growth_for_these_energies": {"favours_the_defect": "most", "chemical_potentials_from_elements_at_0_K_eV": {"O": -2.23}, "in_equilibrium_with": ["elemental Bi", "solid Sb₂O₃ from the Materials Project"]}, "opposite_growth": {"chemical_potentials_from_elements_at_0_K_eV": {"O": -1.1}, "in_equilibrium_with": ["O₂ gas at 1000 K and 1 bar"], "adds_to_formation_energy_eV": 1.13}, "unpaired_electrons": {"+2": 0, "0": 0, "-1": 1, "-2": 0}, "capture_of_a_carrier": {"charge_before": 0, "captures": "hole", "zero_phonon_line_eV": 2.37, "relaxation_energy_eV": 1.28, "mean_phonon_energy_meV": 34, "huang_rhys_factor": null, "classical_barrier_to_nonradiative_capture_eV": 0.23, "emission_peak_if_radiative_eV": 1.09, "emission_width_at_300_K_eV": 0.65}}, "ground_state": {"method": "r²SCAN", "program": "our DFT code", "energy_above_hull_meV_per_atom": 0, "magnetic_order": "none"}, "notes_on_the_results": {"notes": ["Charges from +2 to −2 were calculated, in a supercell of 60 atoms whose images lie 9.5 Å apart. There, at one mean-value k-point, away from Γ, VASP relaxed 14 defect structures with PBEsol, and then, with r²SCAN, the best at each charge that the defect held. A relaxation stops, often at its first step in the second functional, once it is predicted to gain under 4 meV more in the first or 8 meV in the second, and that gain is counted. One that runs out of steps may have up to 50 meV left. The size correction (after Kumagai and Oba) uses a static permittivity of 15 to 25 by axis. Of two sites it is on the one that is lowest at a charge of +2, by 0.13 eV in PBEsol. Its other charges were started only there, and on another site its levels may differ.", "Aligned by the mean electrostatic potential, HSE06's valence-band top lies 0.77 eV below r²SCAN's, and its conduction-band bottom 0.23 eV above r²SCAN's, whose gap is 3.29 eV with the supercell's settings. These values leave out spin–orbit coupling, which narrows the ground state's gap by 0.19 eV. Unless it is said below, a deep level stays put while those edges move, so its depth changes by that edge's shift.", "The level (+2/0) takes more than one electron at once, but there the charge +1 lies 0.06 eV higher, so near that a negative U isn't shown.", "At a charge of +2, its nearest Sb (at first 1.97 Å away) moves about 0.25 Å outwards, and its 2 nearest Bi (at first 2.15 to 2.31 Å away) move by 0.2 to 0.5 Å outwards. At a charge of 0, its nearest Sb (at first 1.97 Å away) moves about 0.2 Å inwards, and its 2 nearest Bi (at first 2.15 to 2.31 Å away) move by up to 0.2 Å outwards and 0.3 Å inwards. At a charge of −1, with one unpaired electron and 48% of the atoms' spin on one Bi and one Sb, its nearest Sb (at first 1.97 Å away) moves about 0.1 Å inwards, and its 2 nearest Bi (at first 2.15 to 2.31 Å away) move by up to 0.1 Å outwards and 0.3 Å inwards. At a charge of −2, its nearest Sb (at first 1.97 Å away) moves about 0.05 Å inwards, and its 2 nearest Bi (at first 2.15 to 2.31 Å away) move by 0.1 to 0.5 Å inwards.", "At a charge of 0 the defect can capture a hole from the valence-band top, which frees 2.37 eV. The atoms then move, by 12.8 amu^½ Å in mass-weighted distance, and give 1.28 eV to phonons, so the emission peaks at 1.09 eV. Of that relaxation, 0.32 eV is the correction for the cell's size, mostly for the ions' polarisation beyond it. The motion and its forces are only those within the cell. By the forces that set off that motion, the phonons' mean energy is 34 meV, and so the Huang–Rhys factor is 38. That makes the band 0.49 eV wide at half its height in the cold, and 0.65 eV at 300 K. The two states' parabolas cross 0.23 eV up, which is the classical barrier to capture without light. Any error in HSE06's gap passes into these energies. This capture is at the level (+1/0), 2.37 eV above the valence-band top and 1.92 eV below the conduction-band bottom. That isn't among the levels above, since the state at a charge of +1 misses being stable by 0.06 eV where it comes nearest. In that state, with one unpaired electron and 70% of the atoms' spin on one Sb and three O, its nearest Sb (at first 1.97 Å away) moves by under 0.05 Å on average, and its 2 nearest Bi (at first 2.15 to 2.31 Å away) move by 0.1 to 0.5 Å outwards. Stiff modes rule the phonons' mean energy, and far softer ones the atoms' motion, so that Huang–Rhys factor can't be trusted. The hole is taken from its band's edge, though by this method it first traps itself in this crystal, by 0.43 eV, which would lower the zero-phonon line by as much. In our tests in GaN, this method's emission peaks were 0.15 to 0.9 eV too low.", "O₂ is taken as no richer than at 1000 K and 1 bar, and all else is at 0 K. With the Fermi level less than 1.77 eV above the valence-band top its energy is below zero, so it would form until it had pushed the Fermi level back.", "The charge −1 is stable by only 0.01 eV, which is within this method's error, so it may not be stable at all. In such a compound of Bi, HSE06's gap may be too wide as well as too narrow, and the levels' depths err with it. The edges' error also passes into the formation energies of charged states, and of those with a shallow or localised carrier.", "The remaining notes are on the crystal's structure and ground state.", "Without spin–orbit coupling, a wide gap in r²SCAN of an oxide of Bi is typically within about 10% of the measured edge of absorption."]}, "run_times": {"this_property": ["Our DFT code, r²SCAN single point (12 atoms, 60 k-points): 7 s on 4 vCPUs (AMD EPYC).", "Our DFT code, HSE06 single point with band energies (12 atoms, 48 k-points, bands at 1 k-point): 37 s on 16 vCPUs (AMD EPYC).", "Our DFT code, r²SCAN single point with band energies (12 atoms, 120 k-points, bands at 4 k-points): 11 s on 4 vCPUs (AMD EPYC).", "Our DFT code, r²SCAN DFPT Γ-point phonons, permittivity and Born charges with their ground state (12 atoms, 60 k-points, further k-points of its own for the field's response): 15 s on 16 vCPUs (AMD EPYC).", "pydefect, finite-size charge corrections, 17 runs: 2 s each on 4 vCPUs (Intel Xeon), summing to 34 s.", "Its runs, timed or not, include those on the perfect crystal, and any on an element, but not those behind its hull of competing phases."]}}